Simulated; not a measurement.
{"formula": "La3NiAl3Ge2", "space_group": "P-62m", "property": "magnetic ground state among collinear orders", "method": {"name": "r²SCAN", "program": "dft", "known_error": "On metals of V to Ni other than oxides and halides in our tests, it told rightly whether a magnet has a net moment or is an antiferromagnet in 82 of 96, made strong magnets' net moments 14% too large on average, and gave moments to 13 of 22 that have no magnetic order. Its competing phases and elements may have used any of our builds. Put on one zero, their energies agreed within 0.13 meV per atom in nine of ten, but about one magnetic run in fifty ended in another state."}, "notes": ["The moments are spins alone, and a site's is that within a sphere whose radius is about 0.4 of its atom's shortest bond.", "Plain r²SCAN's moments in the antiferromagnetic metals that we tested were about right where the measured ones are large, but 1 to 2 μB too high where those are about 2 μB or less. Plain r²SCAN also gives moments, small or large, to many metals that have no magnetic order."], "caution": "Some of these results are doubtful; see the notes after them.", "structure": {"cell": {"a": 7.288, "c": 4.363}, "sites": [["La", "3f", 0.4013, 0, 0], ["Ni", "1a", 0, 0, 0], ["Al", "3g", 0.7824, 0, 0.5], ["Ge", "2d", "1/3", "2/3", 0.5]], "relaxed_in": "r²SCAN", "starting_structure": "a calculated one from the Alexandria database"}, "values": {"magnetic_order": "antiferromagnetic", "kind_of_order_is_decided_in_this_method": true, "net_moment_μB_per_formula_unit": 0.0, "site_moments_μB": {"Ni": [0.28, -0.28]}, "list_of_orders": [{"order": "the ground state's order (spins opposed in 2/3 of the Ni–Ni pairs at 7.29 Å)", "energy_meV_per_magnetic_atom": -2.5}, {"order": "parallel spins", "energy_meV_per_magnetic_atom": 0}, {"order": "no moments", "energy_meV_per_magnetic_atom": 2.5}]}, "ground_state": {"method": "r²SCAN", "program": "dft", "energy_above_hull_meV_per_atom": 87}, "notes_on_the_results": {"notes": ["By their coarse meshes of k-points, the list's energies can be several meV off.", "Spins are parallel out to 4.36 Å, and opposed in 2/3 of the Ni–Ni pairs at 7.29 Å and in 2/3 at 8.49 Å. The spins form alternating (100) layers, 6.3 Å apart. DFT often gives a metal weak moments that the real one lacks, so this one's may not be real.", "This is the lowest state found from five collinear starts. The list's distances and energies, per Ni, are from rougher runs with fewer k-points, on the structure relaxed from parallel spins. With the full k-points, and relaxed only where that promised a gain, this state lies 4.4 meV per Ni below the state without moments. Relaxing this order promised next to no gain, so its structure is the one to which the parallel start relaxed."]}}